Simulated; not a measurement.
{"molecule": "Ir(acac)(CO)2", "what": "The cross section and rate for the ionisation of (acetylacetonato)dicarbonyliridium by electrons, with its polarisability, in the gas", "formula": "C7H7IrO4", "ligands": {"acac": "acetylacetonato", "CO": "carbonyl"}, "about": "Each species is calculated as one molecule in vacuum, in its lowest form found. Molecules are chosen to fill series, and some have never been made.", "series": ["The ions of M(acac)(CO)2, in the gas", "The ions of Ir(CO)2X, in the gas", "The ions of Ir(acac)(CO)ₙ, in the gas"], "method": {"structure": "The lowest form found of the neutral, a singlet, from starts that the learned potential OrbMol-v2 proposed. It was relaxed in ωB97X-D3(BJ), in PySCF.", "cross_section": "The binary-encounter-Bethe (BEB) model of Kim and Rudd (Phys. Rev. A 50, 3954), a formula with no fitted constant, on the binding and kinetic energies of Hartree–Fock orbitals from PySCF 2.15.1. Those are in def2-TZVP. The level with the largest share (100%) of the orbital that ωB97X-D3(BJ)'s ion lacks is moved to ωB97M-V's vertical ionisation energy, as is any that lies above that, and the others keep Hartree–Fock's energies, which are often too deep. The rates depend strongly on those levels, so they're rougher than the peak. It's the total over all the ions that a collision gives, but leaves out excitation followed by autoionisation. Orbitals of like energies are listed together. Atoms beyond Ne have that basis uncontracted, and SBKJC core potentials, after Huo and Kim (Chem. Phys. Lett. 319, 576). Ionisation from those cores is left out.", "on_G₀W₀'s_levels": "The same sum, on ωB97X-D3(BJ)'s orbitals in that basis, with their binding energies from PySCF's G₀W₀ (density-fitted, by analytic continuation), and with no level moved. Each estimates a band of the photoelectron spectrum, without spin–orbit coupling, though beyond about 20 eV a real band often breaks up into satellites. Levels that DFT puts deeper than 40 eV only keep DFT's energies, and are marked so. A level's make-up is Löwdin's, in the free atoms' orbitals.", "dipole_and_polarisability": "ωB97M-V without its VV10 term, in PySCF, with all electrons in x2c-TZVPPall and diffuse functions. The polarisability is the electronic part alone, from the dipole in small static fields."}, "checks_against_measurements": ["On 1 measured peak cross section of a transition metal's compound, BEB on Hartree–Fock's levels is off by 0.30 Å² (2.0%), but that is too few to judge. BEB on G₀W₀'s levels is off by 9.7%.", "The rates, and the cross sections away from the peak, aren't checked.", "On 23 measured first photoelectron bands of transition metals' compounds (mostly closed shells), G₀W₀ is off by a mean of 0.25 eV (2.6%) and at most 0.7 eV, which passes the limit of 5% that was set beforehand. Their deeper levels aren't checked.", "On 16 measured polarisabilities (of hydrides, halides, three metallocenes and OsO4), ωB97M-V is off by a mean of 0.31 Å³ (3.6%), which passes the limit of 6% that was set beforehand, as do its trends. It had no case like this one, so this counts as unchecked."], "vertical_ionisation_energy_eV": {"ωB97M-V": 8.16, "PBE0-D3(BJ)": 8.2, "r²SCAN-D4": 8.16, "B2GP-PLYP-D3(BJ)": 8.48}, "Hartree–Fock_orbitals_[binding_eV,kinetic_eV,electrons]": [[9.4, 43.8, 2], [9.5, 49.0, 2, "moved to the ionisation energy"], [10.4, 57.8, 2], [10.7, 48.6, 2], [11.2, 61.4, 2], [12.3, 58.8, 2], [13.8, 53.6, 2], [14.5, 46.0, 2], [14.8, 38.3, 2], [15.1, 33.4, 2], [15.6, 45.5, 2], [15.7, 29.5, 2], [16.5, 33.0, 2], [16.8, 50.4, 4], [17.1, 34.3, 2], [17.4, 50.6, 6], [18.0, 53.7, 2], [18.3, 45.6, 2], [18.8, 44.7, 2], [19.6, 50.9, 2], [20.8, 59.4, 2], [21.8, 67.0, 2], [22.4, 48.1, 2], [22.5, 56.6, 2], [26.4, 37.6, 2], [27.9, 40.3, 2], [29.4, 44.9, 2], [38.0, 70.3, 4], [40.7, 77.3, 4], [66.5, 59.9, 6], [113.9, 45.7, 2], [307.8, 436.0, 14], [560.7, 794.4, 8]], "BEB_cross_section_Å²": {"10 eV": 0.379, "12 eV": 1.27, "15 eV": 2.96, "20 eV": 7.08, "30 eV": 14.6, "50 eV": 21.6, "70 eV": 23.7, "100 eV": 23.9, "200 eV": 19.9, "500 eV": 12.2, "1000 eV": 7.51}, "its_peak": {"eV": 86, "Å²": 24.0}, "BEB_rate_coefficient_for_Maxwellian_electrons_m³_per_s": {"kT = 2 eV": {"value": 6.6e-16, "with_the_methods'_highest_and_lowest_ionisation_energies": [6e-16, 6.6e-16]}, "kT = 3 eV": {"value": 4.6e-15, "with_the_methods'_highest_and_lowest_ionisation_energies": [4.3e-15, 4.6e-15]}, "kT = 5 eV": {"value": 2.8e-14, "with_the_methods'_highest_and_lowest_ionisation_energies": [2.7e-14, 2.8e-14]}, "kT = 10 eV": {"value": 1.5e-13, "with_the_methods'_highest_and_lowest_ionisation_energies": [1.5e-13, 1.5e-13]}}, "on_G₀W₀'s_levels": {"G₀W₀_levels_[binding_eV,kinetic_eV,electrons,make-up]": [[8.2, 48.3, 2, "76% Ir 5d, 20% Ir 6s"], [8.7, 50.3, 2, "39% C 2p, 35% O 2p"], [9.0, 57.6, 2, "75% Ir 5d"], [9.7, 47.6, 2, "51% Ir 5d, 33% C 2p"], [9.8, 63.0, 2, "54% Ir 5d, 36% O 2p"], [10.6, 62.1, 2, "59% O 2p, 31% C 2p"], [12.0, 55.5, 2, "51% O 2p"], [13.0, 47.3, 2, "51% O 2p, 27% C 2p"], [13.6, 38.6, 2, "41% C 2p, 30% O 2p"], [14.0, 35.3, 2, "57% C 2p, 31% H 1s"], [14.1, 48.7, 2, "41% C 2p, 31% O 2p"], [14.7, 30.2, 2, "56% C 2p, 35% H 1s"], [14.9, 49.5, 2, "45% O 2p, 44% C 2p"], [15.3, 34.1, 2, "53% C 2p, 24% O 2p"], [15.4, 51.5, 4, "56% O 2p, 33% C 2p"], [15.6, 35.1, 2, "54% C 2p, 29% O 2p"], [15.7, 50.0, 4, "48% O 2p, 34% C 2p"], [15.9, 56.3, 2, "41% O 2p, 26% C 2p"], [16.2, 49.5, 2, "40% C 2p, 37% O 2p"], [16.7, 40.3, 2, "45% C 2p, 27% O 2p"], [17.4, 54.7, 2, "47% O 2p, 31% C 2p"], [18.2, 62.2, 2, "51% O 2p"], [18.8, 62.6, 2, "32% O 2p, 26% C 2s"], [19.5, 52.3, 2, "28% O 2p, 25% C 2s"], [19.8, 49.1, 2, "30% C 2p, 27% C 2s"], [23.0, 38.6, 2, "44% C 2s, 30% C 2p"], [24.3, 41.4, 2, "48% C 2s, 22% C 2p"], [25.1, 45.8, 2, "54% C 2s, 22% C 2p"], [31.9, 70.9, 4, "58% O 2s"], [34.4, 78.4, 4, "57% O 2s"], [58.9, 60.8, 2, "100% Ir 5p", "DFT's"], [60.2, 60.3, 4, "98% Ir 5p", "DFT's"], [102.9, 46.7, 2, "96% Ir 5s", "DFT's"], [281.5, 435.4, 14, "99% C 1s", "DFT's"], [524.3, 793.8, 8, "100% O 1s", "DFT's"]], "BEB_cross_section_Å²": {"10 eV": 0.643, "12 eV": 1.99, "15 eV": 4.34, "20 eV": 9.94, "30 eV": 18.6, "50 eV": 26.2, "70 eV": 28.2, "100 eV": 28.0, "200 eV": 23.0, "500 eV": 13.9, "1000 eV": 8.54}, "its_peak": {"eV": 81, "Å²": 28.4}, "BEB_rate_coefficient_for_Maxwellian_electrons_m³_per_s": {"kT = 2 eV": 1e-15, "kT = 3 eV": 6.7e-15, "kT = 5 eV": 3.9e-14, "kT = 10 eV": 1.9e-13}, "agreement": "Its first level, at 8.18 eV, is 2% below ωB97M-V's vertical ionisation energy without its spin–orbit shift. Its peak is 18% above that on Hartree–Fock's levels, and its rate at kT = 3 eV is 46% above theirs."}, "in_ωB97M-V": {"dipole_moment_D": 4.28, "mean_polarisability_Å³": 20.7}, "atoms_in_ωB97X-D3(BJ)_Å": "Ir 0.000 0.000 0.000; C 2.972 -2.808 -1.455; C 2.184 -1.526 -1.373; O 1.287 -1.515 -0.465; C 2.469 -0.472 -2.254; C 1.804 0.763 -2.269; C 2.202 1.819 -3.268; O 0.852 1.105 -1.490; H 3.732 -2.783 -2.247; H 3.457 -2.993 -0.485; H 2.278 -3.643 -1.638; H 3.266 -0.624 -2.981; H 2.503 2.728 -2.725; H 1.326 2.079 -3.881; H 3.023 1.492 -3.919; C -0.755 -1.025 1.339; O -1.212 -1.675 2.163; C -1.149 1.390 0.402; O -1.851 2.262 0.639", "run_times": ["ωB97X-D3(BJ) relaxations of a neutral species, with its vibrations, and its single points in four functionals and with spin–orbit coupling, and its ions at that structure, its Hartree–Fock orbitals and its dipole in small fields, in PySCF (19 atoms): 1,571 s on 16 vCPUs (AMD EPYC).", "ωB97X-D3(BJ) single points of a neutral and its cation, with the neutral's Hartree–Fock orbitals and G0W0 levels, in PySCF (19 atoms): 372 s on 16 vCPUs (AMD EPYC)."]}